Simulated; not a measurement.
{"formula": "Ba6Mg11F34", "space_group": "P-1", "property": "elastic stiffness", "method": {"name": "r²SCAN, from the stresses under strains of about 1% with the atoms relaxed, at 0 K", "program": "dft", "known_error": "In our tests of r²SCAN on semiconductors and insulators without moments, the bulk modulus was typically 6% from the measured one (167 crystals), and the shear modulus 4%, mostly too high (57)."}, "notes": ["The constants are the independent ones, in Voigt's notation, with x along a and y in the plane of a and b.", "The first three moduli are a polycrystal's, as Hill's means of Reuss's and Voigt's bounds, and they give the sound speeds and the Debye temperature. The hydrostatic bulk modulus is a single crystal's, in the limit of zero pressure. The minimum conductivity is Cahill's estimate of what vibrations alone would carry in the same solid fully disordered, at high temperature, and isn't the crystal's.", "An elastically stable crystal can still have unstable vibrations.", "The remaining notes are on the crystal's structure and ground state.", "The gap of a halide in r²SCAN is typically 25 to 35% too narrow, by our tests."], "values": {"bulk_modulus_GPa": 67.4, "shear_modulus_GPa": 37.8, "young_modulus_GPa": 95.5, "poisson_ratio": 0.26, "elastically_stable": true, "elastic_constants_GPa": {"C11": 120, "C12": 46.7, "C13": 37.8, "C22": 132, "C23": 36.5, "C33": 119, "C44": 36.9, "C55": 33.5, "C66": 39.2, "C14": -1.1, "C15": -1.6, "C16": -0.6, "C24": 7.5, "C25": 4.2, "C26": 9.4, "C34": 1.1, "C35": 12.6, "C36": 2.0, "C45": -0.2, "C46": 2.4, "C56": 2.2}, "density_g_per_cm3": 4.3, "hydrostatic_bulk_modulus_GPa": 66.6, "bulk_modulus_bounds_GPa": [66.6, 68.1], "shear_modulus_bounds_GPa": [37.0, 38.6], "universal_anisotropy_index": 0.24, "bulk_over_shear_modulus": 1.78, "young_moduli_along_x_y_z_GPa": [96.5, 106, 98.6], "linear_compressibilities_along_x_y_z_per_TPa": [4.68, 4.53, 5.81], "longitudinal_sound_speed_km_per_s": 5.23, "transverse_sound_speed_km_per_s": 2.97, "mean_sound_speed_km_per_s": 3.3, "debye_temperature_K": 416, "minimum_lattice_thermal_conductivity_W_per_m_K": 1.1}, "structure": {"cell": {"a": 7.495, "b": 9.895, "c": 10.016, "alpha": 81.48, "beta": 72.27, "gamma": 71.82}, "sites": [["Ba", "2i", 0.212, 0.6358, 0.8444], ["Ba", "2i", 0.3257, 0.3454, 0.5314], ["Ba", "2i", 0.3615, 0.0959, 0.2305], ["Mg", "1a", 0, 0, 0], ["Mg", "2i", 0.1071, 0.7504, 0.5103], ["Mg", "2i", 0.1836, 0.4877, 0.2076], ["Mg", "2i", 0.1905, 0.0043, 0.6848], ["Mg", "2i", 0.2696, 0.2549, 0.8918], ["Mg", "2i", 0.3036, 0.7525, 0.1997], ["F", "2i", 0.0512, 0.371, 0.3601], ["F", "2i", 0.0554, 0.8641, 0.6704], ["F", "2i", 0.0603, 0.8926, 0.174], ["F", "2i", 0.0729, 0.4016, 0.8172], ["F", "2i", 0.1164, 0.1445, 0.0257], ["F", "2i", 0.1424, 0.1367, 0.5258], ["F", "2i", 0.156, 0.6266, 0.3492], ["F", "2i", 0.1999, 0.3719, 0.0569], ["F", "2i", 0.2401, 0.8968, 0.8666], ["F", "2i", 0.2648, 0.8539, 0.3647], ["F", "2i", 0.3072, 0.62, 0.0754], ["F", "2i", 0.3209, 0.1349, 0.7346], ["F", "2i", 0.3283, 0.6127, 0.5662], ["F", "2i", 0.42, 0.3602, 0.245], ["F", "2i", 0.4429, 0.3681, 0.7693], ["F", "2i", 0.4443, 0.882, 0.5967], ["F", "2i", 0.4785, 0.8619, 0.0719]], "relaxed_in": "r²SCAN", "starting_structure": "a measured one from the Crystallography Open Database"}, "ground_state": {"method": "r²SCAN", "program": "dft", "energy_above_hull_meV_per_atom": 2, "magnetic_order": "none"}, "run_times": {"this_property": ["r²SCAN relaxation in a fixed cell for the elastic constants, 2 runs (51 atoms, 36 k-points, 4 steps): 4 s each on one H100 GPU.", "r²SCAN relaxation in a fixed cell for the elastic constants, 11 runs (51 atoms, 36 k-points): from 29 s (3 steps) to 75 s (4 steps) on 16 vCPUs, summing to 8.8 min.", "Together these used 2.3 vCPU-hours and 9 s of an H100."]}}